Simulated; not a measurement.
{"formula": "La6CTe5", "space_group": "C2/m", "property": "plasma frequency and Fermi velocity", "method": {"name": "r²SCAN+rVV10", "program": "The DFT code and BoltzTraP2 26.3.1", "known_error": "In our tests on 28 metals, its plasma frequencies missed the measured ones by 13% in the median and were mostly too high, most of all in the magnets Fe and FeSn, at 1.7 and 2.6 times the measured."}, "notes": ["BoltzTraP2 interpolated the bands from 1241 irreducible k-points. The sums over the Fermi surface are at 300 K, without spin–orbit coupling. The plasma frequency is Drude's, unscreened. All electrons are taken to have one mean free path λ, which isn't calculated. Correlations that make electrons heavier are left out."], "structure": {"cell": {"a": 7.79, "b": 13.398, "c": 7.705, "beta": 109.47}, "sites": [["La", "4i", 0.213, 0, 0.7701], ["La", "8j", 0.2163, 0.1452, 0.2173], ["C", "2a", 0, 0, 0], ["Te", "2d", 0, 0.5, 0.5], ["Te", "4g", 0, 0.336, 0], ["Te", "4h", 0, 0.1805, 0.5]], "relaxed_in": "r²SCAN+rVV10", "starting_structure": "a calculated one from the Alexandria database"}, "values": {"plasma_frequency_eV": 2.91, "rms_fermi_velocity_1e5_m_per_s": 4.21, "resistivity_times_mean_free_path_1e-16_ohm_m2": 25.5, "lowest_plasma_frequency_eV": 2.85, "highest_plasma_frequency_eV": 3.01, "resistivity_times_mean_free_path_along_best_axis_1e-16_ohm_m2": 24.6, "resistivity_times_mean_free_path_along_worst_axis_1e-16_ohm_m2": 26.3}, "ground_state": {"method": "r²SCAN+rVV10", "program": "dft", "energy_above_hull_meV_per_atom": 29, "magnetic_order": "none"}, "notes_on_the_results": {"notes": ["The plasma frequency is 3.01 eV at 9° from a, 2.86 along b and 2.85 at 9° from the normal to the ab plane, with a root mean square of 2.91. On their own k-mesh, these sums have 0.58 states per eV and atom at the Fermi level.", "The resistivity times λ is 24.6 × 10⁻¹⁶ Ω m² at 6° from the normal to the bc plane, 25.7 along b and 26.3 at 6° from c, with a harmonic mean of 25.5."]}, "run_times": {"this_property": ["r²SCAN+rVV10 single point with band energies, 7 runs (12 atoms, 5×5×5 k-mesh): from 18 s (bands at 68 k-points) to 80 s (bands at 1,241 k-points) on 16 vCPUs (AMD EPYC), summing to 4.4 min.", "BoltzTraP2, band interpolation and Boltzmann transport, 4 runs (12 atoms): from 2 s (6 bands, 68 irreducible k-points) to 6 s (6 bands, 1,241 irreducible k-points) on 4 vCPUs (AMD EPYC), summing to 14 s.", "Together these used 72 vCPU-minutes."]}}